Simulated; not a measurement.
{"formula": "La2NiSi", "space_group": "R3m", "property": "electric field gradients and quadrupole couplings", "method": {"name": "r²SCAN", "program": "our DFT code", "known_error": "These runs use our DFT code's usual PAW data, as the ground state did."}, "notes": ["The gradients are for atoms at rest. Vzz is the tensor's principal value of largest size. A coupling is the size of eQVzz/h, for the isotope's tabulated quadrupole moment Q (Stone, IAEA, INDC(NDS)-0833, 2021). A site's number counts its element's sites in the structure's order.", "The gradients are those of the magnetic state, whose order, uneven filling of the orbitals or slight distortion can give a site a gradient or an asymmetry that the structure's symmetry forbids. Where it makes a site's atoms differ, the largest is given. An NQR line leaves out the hyperfine field of that order, which would split it.", "The remaining notes are on the crystal's structure and ground state.", "r²SCAN can give a metal moments that are too large, or that the real one lacks, and can choose the wrong order."], "caution": "Some of these results are doubtful; see the notes after them.", "structure": {"cell": {"a": 4.146, "c": 22.766}, "sites": [["La", "3a", 0, 0, 0], ["La", "3a", 0, 0, 0.1668], ["Ni", "3a", 0, 0, 0.4127], ["Si", "3a", 0, 0, 0.7533]], "relaxed_in": "r²SCAN", "starting_structure": "a calculated one from the Alexandria database"}, "values": {"sites": {"La1": {"Vzz_1e21_V_per_m2": -1.49, "asymmetry": 0.0, "Vzz_axis": "along c", "isotope": "139La", "quadrupole_coupling_size_MHz": 7.41, "highest_NQR_line_MHz": 1.59}, "La2": {"Vzz_1e21_V_per_m2": 0.15, "asymmetry": 0.0, "Vzz_axis": "along c", "isotope": "139La", "quadrupole_coupling_size_MHz": 0.739, "highest_NQR_line_MHz": 0.158}, "Ni": {"Vzz_1e21_V_per_m2": 8.2, "asymmetry": 0.0, "isotope": "61Ni", "quadrupole_coupling_size_MHz": 32.1, "highest_NQR_line_MHz": 16.1}, "Si": {"Vzz_1e21_V_per_m2": 0.24, "asymmetry": 0.0}}}, "ground_state": {"method": "r²SCAN", "program": "our DFT code", "energy_above_hull_meV_per_atom": 28, "magnetic_order": "ferrimagnetic", "kind_of_order_is_decided_in_this_method": false}, "notes_on_the_results": {"notes": ["The gradient at Ni is less sure than the known error says. In our repeats of gradients over 0.3 × 10²¹ V/m² that passed our other checks, our DFT code's and VASP's sizes differed by over a quarter at 17 of 48 sites of Ni, against 4% of the sites of most other elements.", "At Ni and Si, a coarser mesh of k-points may change the gradient by up to a quarter, or by 0.04 × 10²¹ V/m² where it is small.", "The remaining notes are on the crystal's structure and ground state.", "The crystal's relaxation moved far from the starting structure.", "The magnetic order is undecided, since a rougher run with opposed spins, which are slight within the atomic spheres, ended near or below parallel spins and wasn't followed up."]}, "run_times": {"this_property": ["Our DFT code, r²SCAN single point with electric field gradients (4 atoms, 10,584 k-points, spin-polarised): 5.1 min on 16 vCPUs (Intel Xeon).", "Our DFT code, r²SCAN single point with electric field gradients on a coarser k-mesh as a check (4 atoms, 4,000 k-points, spin-polarised): 4.3 min on 4 vCPUs (Intel Xeon).", "Together these used 99 vCPU-minutes."]}}